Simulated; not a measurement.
{"material": "R3m InGaZnO₄(11-20) on Pnma GeSe(100)", "family": "junctions of semiconductors and insulators", "design": {"substrate": "GeSe", "film": "InGaZnO4", "fit": 1}, "method": "One abrupt interface between two stoichiometric slabs in vacuum, at 0 K, with the film strained to the substrate. Indices are on the axes of each space group's standard setting. Each crystal was relaxed beforehand in r²SCAN+rVV10 in VASP. The learned potential PET-MAD ranked its faces and endings, and with D3 chose the arrangement, and but for magnetic metals and some other magnets set the film's thinning and inner displacements and each slab's far face, which DFT holds as they are. r²SCAN+rVV10 in our DFT code (PAW, 480 eV, dipole correction) relaxed up to 6 Å on each side of the interface, and the same atoms of each slab alone, for up to three pairs of endings. The values are those of the pair with the highest work of separation less the cost of its two cuts, which is the potential's less what the bare slabs gain in DFT. Band edges are those of the unstrained bulk crystals in HSE06, plus any spin–orbit shift from r²SCAN in VASP, lined up by the atoms' potentials in each slab's middle, and followed to the interface along any field there.", "check_against_measurements": {"summary": "The valence offsets were compared with published measurements on 103 pairs, whatever face was measured, and the conduction offsets on 40, many of them derived from measured gaps. They were 0.91 and 0.93 eV off (root mean square). Half of the valence offsets were within 0.38 eV, but 19 missed by over 1 eV, and the worst by 3.9 eV. Sorted afterwards, those with a face that is said to be made neutral by a partly filled plane, or with a warning of a field, did no better than predicting no change, and those with a gap of over 6 eV were about 1.2 eV off. The work and the dipole are unchecked. About a fifth of the library was added after this comparison: most of its magnets, ordered alloys and semimetals, every crystal of over 24 atoms, and those with Pr, Nd or a noble gas.", "properties": {"valence offset": {"bar": "missed, with a mean error in a change of 0.92 eV, against a bar of 0.35 and 1.76 for predicting no change", "least_change_taken_as_resolved": "0.95 eV"}, "conduction offset": {"bar": "missed, with a mean error in a change of 0.70 eV, against a bar of 0.35 and 1.42 for predicting no change", "least_change_taken_as_resolved": "0.95 eV"}}}, "known_limit": "Our DFT code often warns that a k-mesh, which is shifted off Γ, lacks the crystal's symmetry. For 107 bulk crystals with that warning, the HSE06 gaps were within 0.1 eV of VASP's. Its effect on the slabs is untested.", "warnings": ["InGaZnO₄ is a small ordered cell, which stands for a crystal whose mixed atoms are usually disordered. Its gap and band edges may differ from a random one's by a few tenths of an eV.", "Nothing tests how far the two crystals would react in time, or whether this interface could be grown. Other faces, endings or oxygen contents can give very different values."], "caution": "Some of these results are doubtful; see the notes after them.", "substrate": {"formula": "GeSe", "space_group": "Pnma", "lattice_lengths_A": [10.904, 3.785, 4.571], "face": "(100)", "cells_in_the_ending": 1, "outer_planes_before_relaxing": "GeSe, GeSe at 2.6 Å", "on_the_relaxed_bare_face": "each element's outermost atom lies at a depth of 0.0 Å for Ge and 0.2 Å for Se", "hse06_gap_eV": 1.33, "r2scan_rvv10_gap_without_spin_orbit_coupling_eV": 1.04, "spin_orbit_coupling_included": true, "bare_ionisation_energy_eV": 4.96, "bare_electron_affinity_eV": 3.63}, "film": {"formula": "InGaZnO4", "space_group": "R3m", "lattice_lengths_A": [3.31, 3.31, 25.721], "face": "(11-20)", "cells_in_the_ending": 1, "outer_planes_before_relaxing": "InGaZnO₄, InGaZnO₄ at 1.7 Å", "on_the_relaxed_bare_face": "each element's outermost atom lies at a depth of 0.0 Å for O, 0.3 Å for In, 0.3 Å for Ga and 0.4 Å for Zn", "note": "The lattice lengths are the unstrained crystal's, and the bare levels the strained film's.", "hse06_gap_eV": 2.99, "r2scan_rvv10_gap_without_spin_orbit_coupling_eV": 1.71, "spin_orbit_coupling_included": true, "bare_ionisation_energy_eV": 7.17, "bare_electron_affinity_eV": 4.18}, "fit": "2 cells of InGaZnO₄(11-20) on 6 of GeSe(100), with [1-100] along [011], in 103.8 Å² and 274 atoms; the film is strained by +4.8% and +0.8% in the plane and −2.4% along its normal", "values": {"valence_offset_eV": -2.38, "conduction_offset_eV": -0.73, "work_of_separation_J_per_m2": 0.67, "shortest_distance_across_A": 1.93, "interface_dipole_eV": -0.18, "alignment": "staggered (type II), with the lower conduction edge in InGaZnO₄ and the higher valence edge in GeSe"}, "standard_errors": {}, "definitions": {"valence_offset_eV": "The film's valence edge less the substrate's.", "conduction_offset_eV": "The film's conduction edge less the substrate's.", "work_of_separation_J_per_m2": "The energy to part the interface into two relaxed slabs, with the film still strained.", "shortest_distance_across_A": "The shortest distance between an atom of the substrate and one of the film.", "interface_dipole_eV": "How far joining raises the film's levels against the substrate's, from where a common vacuum level puts them."}, "search": ["the learned potential PET-MAD, with D3's dispersion, relaxed 32 placings, and has a work of separation of 0.68 J/m² for this one", "GeSe ends, before relaxing and in one cell of its face, in GeSe, GeSe at 2.6 Å", "InGaZnO₄ ends, before relaxing and in one cell of its face, in InGaZnO₄, InGaZnO₄ at 1.7 Å"], "other_endings": [], "bonding": "shortest distance across 1.93 Å (O–Ge, the film's atom first); contacts within 1.17 times their covalent radii and 0.7 Å of both atoms' shortest: O–Ge 3.9 per nm² at 1.93–2.04 Å, Zn–Se 1.0 per nm² at 2.50 Å, Ga–Ge 1.0 per nm² at 2.57 Å, In–Se 1.0 per nm² at 2.61 Å, Ga–Se 1.0 per nm² at 2.70 Å, Zn–Ge 1.0 per nm² at 2.80 Å, In–Ge 1.0 per nm² at 2.81 Å", "structure": {"cell_A": [[3.785, 4.571, 0.0], [-15.142, 9.142, 0.0], [0.0, 0.0, 57.6]], "symbols": "Ge Se Se Ge Ge Se Se Ge Ge Se Se Ge Ge Se Se Ge Ge Se Se Ge Ge Se Se Ge Ge Se Se Ge Ge Se Se Ge Ge Se Se Ge Ge Se Se Ge Ge Se Se Ge Ge Se Se Ge Ge Se Se Ge Ge Se Se Ge Ge Se Se Ge Ge Se Se Ge Ge Se Se Ge Ge Se Se Ge Ge Se Se Ge Ge Se Se Ge Ge Se Se Ge Ge Se Se Ge Ge Se Se Ge Ge Se Se Ge Ge Se Se Ge Ge Se Se Ge Ge Se Se Ge Ge Se Se Ge Ge Se Se Ge Ge Se Se Ge Zn In Ga O O O O Zn In Ga O O O O Zn In Ga O O O O Zn In Ga O O O O Zn In Ga O O O O Zn In Ga O O O O Zn In Ga O O O O Zn In Ga O O O O Zn In Ga O O O O Zn In Ga O O O O Zn In Ga O O O O Zn In Ga O O O O Zn In Ga O O O O Zn In Ga O O O O Zn In Ga O O O O Zn In Ga O O O O Zn In Ga O O O O Zn In Ga O O O O Zn In Ga O O O O Zn In Ga O O O O Zn In Ga O O O O Zn In Ga O O O O", "substrate_atoms": 120, "positions_from_the_learned_potential_A": [[-8.52, 11.96, 7.13], [-14.2, 9.11, 7.34], [-8.52, 11.4, 9.61], [-10.41, 9.69, 9.82], [-12.3, 8.61, 12.65], [-10.41, 11.48, 12.92], [-8.52, 9.19, 15.15], [-10.41, 10.9, 15.41], [-8.52, 11.96, 18.1], [-14.2, 9.09, 18.37], [-8.52, 11.38, 20.6], [-10.41, 9.67, 20.87], [-12.3, 8.61, 23.55], [-10.41, 11.48, 23.82], [-8.52, 9.19, 26.05], [-10.41, 10.9, 26.32], [-12.31, 7.74, 28.86], [-14.17, 9.34, 29.26], [-8.44, 11.57, 31.61], [-10.15, 9.9, 32.46], [-4.74, 7.39, 7.13], [-6.63, 9.11, 7.34], [-4.73, 6.83, 9.61], [-6.63, 5.12, 9.82], [-4.73, 8.61, 12.65], [-6.62, 6.91, 12.92], [-4.73, 4.62, 15.15], [-6.62, 6.33, 15.41], [-4.73, 7.39, 18.1], [-6.62, 9.09, 18.37], [-4.73, 6.81, 20.6], [-6.62, 5.1, 20.87], [-4.73, 8.61, 23.55], [-6.62, 6.91, 23.82], [-4.73, 4.62, 26.05], [-6.62, 6.33, 26.32], [-4.72, 7.57, 29.02], [-6.72, 9.18, 29.33], [-4.76, 7.15, 31.5], [-6.56, 5.24, 31.73], [-8.52, 7.39, 7.13], [-10.41, 9.11, 7.34], [-8.52, 6.83, 9.61], [-6.63, 9.69, 9.82], [-8.52, 8.61, 12.65], [-10.41, 6.91, 12.92], [-4.73, 9.19, 15.15], [-10.41, 6.33, 15.41], [-8.52, 7.39, 18.1], [-10.41, 9.09, 18.37], [-8.52, 6.81, 20.6], [-6.62, 9.67, 20.87], [-8.52, 8.61, 23.55], [-10.41, 6.91, 23.82], [-4.73, 9.19, 26.05], [-10.41, 6.33, 26.32], [-8.68, 7.5, 28.99], [-10.41, 9.25, 29.33], [-8.56, 6.87, 31.49], [-6.62, 9.86, 31.72], [-0.95, 7.39, 7.13], [-6.63, 4.54, 7.34], [-0.95, 6.83, 9.61], [-2.84, 5.12, 9.82], [-4.73, 4.04, 12.65], [-2.84, 6.91, 12.92], [-0.95, 4.62, 15.15], [-2.84, 6.33, 15.41], [-0.95, 7.39, 18.1], [-6.62, 4.52, 18.37], [-0.95, 6.81, 20.6], [-2.84, 5.1, 20.87], [-4.73, 4.04, 23.55], [-2.84, 6.91, 23.82], [-0.95, 4.62, 26.05], [-2.84, 6.33, 26.32], [-4.55, 3.06, 29.26], [-6.56, 4.72, 29.29], [-0.87, 7.34, 31.7], [-2.72, 5.82, 31.81], [-12.31, 11.96, 7.13], [0.94, 4.54, 7.34], [-12.3, 11.4, 9.61], [-14.2, 9.69, 9.82], [2.84, 4.04, 12.65], [0.95, 2.34, 12.92], [-12.3, 9.19, 15.15], [0.95, 1.75, 15.41], [-12.3, 11.96, 18.1], [0.95, 4.52, 18.37], [-12.3, 11.38, 20.6], [-14.2, 9.67, 20.87], [2.84, 4.04, 23.55], [0.95, 2.34, 23.82], [-12.3, 9.19, 26.05], [0.95, 1.75, 26.32], [-12.19, 12.17, 29.22], [1.07, 4.58, 29.48], [-12.08, 11.44, 31.98], [-13.88, 9.48, 32.18], [-0.95, 2.82, 7.13], [-2.84, 4.54, 7.34], [-0.95, 2.26, 9.61], [0.94, 5.12, 9.82], [-0.95, 4.04, 12.65], [-2.84, 2.34, 12.92], [2.84, 4.62, 15.15], [-2.84, 1.75, 15.41], [-0.95, 2.82, 18.1], [-2.84, 4.52, 18.37], [-0.95, 2.23, 20.6], [0.95, 5.1, 20.87], [-0.95, 4.04, 23.55], [-2.84, 2.34, 23.82], [2.84, 4.62, 26.05], [-2.84, 1.75, 26.32], [-0.72, 2.97, 29.32], [-2.63, 4.78, 29.56], [-0.66, 2.03, 32.02], [0.4, 4.41, 32.81], [-6.02, 5.89, 50.09], [-7.57, 9.06, 50.21], [-12.32, 7.44, 50.18], [-9.45, 10.39, 50.33], [-13.67, 8.69, 50.38], [-10.71, 6.48, 50.47], [-7.56, 6.95, 50.36], [-4.08, 7.74, 48.86], [-9.15, 6.51, 48.88], [-10.36, 9.9, 48.78], [-11.59, 8.45, 48.71], [-11.89, 11.2, 48.89], [-8.85, 8.61, 48.54], [-5.76, 8.93, 48.86], [-5.99, 5.43, 47.14], [-7.21, 8.71, 47.14], [-12.2, 7.61, 47.13], [-9.74, 10.77, 47.16], [-13.8, 8.88, 47.19], [-6.88, 10.91, 47.18], [-7.65, 6.54, 47.17], [-4.12, 7.71, 45.56], [-9.16, 6.46, 45.55], [-10.3, 9.9, 45.55], [-11.55, 8.42, 45.55], [-11.9, 11.11, 45.56], [-8.76, 8.66, 45.55], [-5.77, 8.85, 45.55], [-6.01, 5.43, 43.94], [-7.26, 8.75, 43.93], [-12.2, 7.62, 43.94], [-9.66, 10.71, 43.94], [-13.79, 8.82, 43.94], [-6.86, 10.95, 43.94], [-7.66, 6.56, 43.93], [-4.12, 7.71, 42.33], [-9.16, 6.46, 42.32], [-10.3, 9.9, 42.32], [-11.55, 8.42, 42.32], [-11.9, 11.11, 42.33], [-8.76, 8.66, 42.32], [-5.77, 8.85, 42.32], [-6.01, 5.43, 40.71], [-7.26, 8.75, 40.7], [-12.2, 7.62, 40.71], [-9.66, 10.71, 40.71], [-13.79, 8.82, 40.71], [-6.86, 10.95, 40.7], [-7.66, 6.56, 40.7], [-4.12, 7.71, 39.1], [-9.16, 6.46, 39.09], [-10.3, 9.9, 39.09], [-11.55, 8.42, 39.09], [-11.9, 11.11, 39.1], [-8.76, 8.66, 39.09], [-5.77, 8.85, 39.09], [-6.0, 5.44, 37.53], [-7.25, 8.77, 37.48], [-12.2, 7.62, 37.48], [-9.71, 10.74, 37.46], [-13.79, 8.86, 37.44], [-6.87, 10.96, 37.45], [-7.66, 6.59, 37.45], [-4.07, 7.73, 35.87], [-9.14, 6.53, 35.79], [-10.36, 9.91, 35.86], [-11.64, 8.48, 35.84], [-11.95, 11.18, 35.82], [-8.79, 8.72, 35.83], [-5.7, 8.91, 35.84], [-5.99, 5.68, 34.56], [-7.21, 8.81, 34.3], [-12.25, 7.52, 34.28], [-9.82, 10.74, 34.25], [-13.75, 8.89, 34.14], [-6.98, 10.95, 34.36], [-7.53, 6.75, 34.36], [-11.7, 12.75, 50.09], [-1.89, 2.2, 50.21], [-2.86, 5.15, 50.18], [-3.78, 3.53, 50.33], [-4.21, 6.41, 50.38], [-1.24, 4.2, 50.47], [1.91, 4.67, 50.36], [-13.54, 10.03, 48.86], [0.32, 4.22, 48.88], [-4.68, 3.05, 48.78], [-2.12, 6.16, 48.71], [-6.21, 4.34, 48.89], [0.62, 6.33, 48.54], [-0.08, 2.07, 48.86], [-11.66, 12.28, 47.14], [-1.54, 1.86, 47.14], [-2.73, 5.32, 47.13], [-4.06, 3.92, 47.16], [-4.34, 6.6, 47.19], [-1.2, 4.06, 47.18], [1.82, 4.25, 47.17], [-13.58, 10.0, 45.56], [0.31, 4.18, 45.55], [-4.63, 3.05, 45.55], [-2.09, 6.14, 45.55], [-6.22, 4.25, 45.56], [0.71, 6.38, 45.55], [-0.09, 1.99, 45.55], [-11.69, 12.28, 43.94], [-1.59, 1.89, 43.93], [-2.73, 5.33, 43.94], [-3.98, 3.85, 43.94], [-4.33, 6.53, 43.94], [-1.19, 4.09, 43.94], [1.8, 4.28, 43.93], [-13.58, 10.0, 42.33], [0.31, 4.18, 42.32], [-4.63, 3.05, 42.32], [-2.09, 6.14, 42.32], [-6.22, 4.25, 42.33], [0.71, 6.38, 42.32], [-0.09, 1.99, 42.32], [-11.69, 12.28, 40.71], [-1.59, 1.89, 40.7], [-2.73, 5.33, 40.71], [-3.98, 3.85, 40.71], [-4.33, 6.53, 40.71], [-1.19, 4.09, 40.7], [1.8, 4.28, 40.7], [-13.58, 10.0, 39.1], [0.31, 4.18, 39.09], [-4.63, 3.05, 39.09], [-2.09, 6.14, 39.09], [-6.22, 4.25, 39.1], [0.71, 6.38, 39.09], [-0.09, 1.99, 39.09], [-11.66, 12.28, 37.52], [-1.56, 1.86, 37.53], [-2.73, 5.34, 37.49], [-3.99, 3.87, 37.5], [-4.33, 6.56, 37.47], [-1.2, 4.06, 37.49], [1.83, 4.24, 37.51], [-13.6, 10.04, 35.84], [0.33, 4.17, 35.95], [-4.59, 3.03, 35.9], [-2.04, 6.13, 35.89], [-6.16, 4.25, 35.83], [0.7, 6.28, 36.03], [-0.15, 2.03, 35.78], [-11.75, 12.4, 34.3], [-1.83, 2.21, 34.36], [-2.77, 5.31, 34.3], [-3.53, 3.63, 34.47], [-4.28, 6.45, 34.39], [-0.96, 4.34, 34.16], [1.72, 4.38, 34.24]], "relaxed_positions_A": [[-8.52, 11.96, 7.13], [-14.2, 9.11, 7.34], [-8.52, 11.4, 9.61], [-10.41, 9.69, 9.82], [-12.3, 8.61, 12.65], [-10.41, 11.48, 12.92], [-8.52, 9.19, 15.15], [-10.41, 10.9, 15.41], [-8.52, 11.96, 18.1], [-14.2, 9.09, 18.37], [-8.52, 11.38, 20.6], [-10.41, 9.67, 20.87], [-12.3, 8.61, 23.55], [-10.41, 11.48, 23.82], [-8.52, 9.19, 26.05], [-10.41, 10.9, 26.32], [-12.29, 7.82, 28.73], [-14.17, 9.39, 29.21], [-8.42, 11.59, 31.61], [-10.11, 9.9, 32.47], [-4.74, 7.39, 7.13], [-6.63, 9.11, 7.34], [-4.73, 6.83, 9.61], [-6.63, 5.12, 9.82], [-4.73, 8.61, 12.65], [-6.62, 6.91, 12.92], [-4.73, 4.62, 15.15], [-6.62, 6.33, 15.41], [-4.73, 7.39, 18.1], [-6.62, 9.09, 18.37], [-4.73, 6.81, 20.6], [-6.62, 5.1, 20.87], [-4.73, 8.61, 23.55], [-6.62, 6.91, 23.82], [-4.73, 4.62, 26.05], [-6.62, 6.33, 26.32], [-4.72, 7.57, 28.95], [-6.73, 9.16, 29.33], [-4.76, 7.09, 31.42], [-6.53, 5.21, 31.73], [-8.52, 7.39, 7.13], [-10.41, 9.11, 7.34], [-8.52, 6.83, 9.61], [-6.63, 9.69, 9.82], [-8.52, 8.61, 12.65], [-10.41, 6.91, 12.92], [-4.73, 9.19, 15.15], [-10.41, 6.33, 15.41], [-8.52, 7.39, 18.1], [-10.41, 9.09, 18.37], [-8.52, 6.81, 20.6], [-6.62, 9.67, 20.87], [-8.52, 8.61, 23.55], [-10.41, 6.91, 23.82], [-4.73, 9.19, 26.05], [-10.41, 6.33, 26.32], [-8.68, 7.49, 28.96], [-10.39, 9.27, 29.32], [-8.54, 6.82, 31.45], [-6.63, 9.86, 31.72], [-0.95, 7.39, 7.13], [-6.63, 4.54, 7.34], [-0.95, 6.83, 9.61], [-2.84, 5.12, 9.82], [-4.73, 4.04, 12.65], [-2.84, 6.91, 12.92], [-0.95, 4.62, 15.15], [-2.84, 6.33, 15.41], [-0.95, 7.39, 18.1], [-6.62, 4.52, 18.37], [-0.95, 6.81, 20.6], [-2.84, 5.1, 20.87], [-4.73, 4.04, 23.55], [-2.84, 6.91, 23.82], [-0.95, 4.62, 26.05], [-2.84, 6.33, 26.32], [-4.54, 3.04, 29.2], [-6.57, 4.69, 29.28], [-0.86, 7.33, 31.64], [-2.69, 5.78, 31.75], [-12.31, 11.96, 7.13], [0.94, 4.54, 7.34], [-12.3, 11.4, 9.61], [-14.2, 9.69, 9.82], [2.84, 4.04, 12.65], [0.95, 2.34, 12.92], [-12.3, 9.19, 15.15], [0.95, 1.75, 15.41], [-12.3, 11.96, 18.1], [0.95, 4.52, 18.37], [-12.3, 11.38, 20.6], [-14.2, 9.67, 20.87], [2.84, 4.04, 23.55], [0.95, 2.34, 23.82], [-12.3, 9.19, 26.05], [0.95, 1.75, 26.32], [-12.15, 12.23, 29.05], [1.09, 4.62, 29.43], [-12.08, 11.37, 31.98], [-13.89, 9.44, 32.18], [-0.95, 2.82, 7.13], [-2.84, 4.54, 7.34], [-0.95, 2.26, 9.61], [0.94, 5.12, 9.82], [-0.95, 4.04, 12.65], [-2.84, 2.34, 12.92], [2.84, 4.62, 15.15], [-2.84, 1.75, 15.41], [-0.95, 2.82, 18.1], [-2.84, 4.52, 18.37], [-0.95, 2.23, 20.6], [0.95, 5.1, 20.87], [-0.95, 4.04, 23.55], [-2.84, 2.34, 23.82], [2.84, 4.62, 26.05], [-2.84, 1.75, 26.32], [-0.67, 3.02, 29.13], [-2.61, 4.76, 29.49], [-0.64, 2.03, 32.03], [0.38, 4.39, 32.79], [-6.03, 5.89, 50.07], [-7.58, 9.05, 50.19], [-12.33, 7.44, 50.16], [-9.46, 10.38, 50.31], [-13.68, 8.69, 50.36], [-10.71, 6.48, 50.45], [-7.57, 6.95, 50.34], [-4.09, 7.74, 48.83], [-9.15, 6.5, 48.86], [-10.37, 9.9, 48.76], [-11.6, 8.45, 48.69], [-11.9, 11.19, 48.87], [-8.86, 8.61, 48.52], [-5.77, 8.92, 48.84], [-6.0, 5.42, 47.12], [-7.22, 8.71, 47.11], [-12.21, 7.6, 47.11], [-9.74, 10.77, 47.14], [-13.81, 8.88, 47.17], [-6.89, 10.91, 47.16], [-7.65, 6.53, 47.14], [-4.13, 7.71, 45.54], [-9.17, 6.46, 45.53], [-10.31, 9.9, 45.53], [-11.56, 8.42, 45.53], [-11.91, 11.1, 45.54], [-8.77, 8.66, 45.53], [-5.78, 8.85, 45.53], [-6.02, 5.42, 43.92], [-7.27, 8.75, 43.91], [-12.2, 7.61, 43.92], [-9.67, 10.7, 43.92], [-13.8, 8.82, 43.92], [-6.87, 10.94, 43.91], [-7.67, 6.56, 43.91], [-4.13, 7.71, 42.31], [-9.17, 6.46, 42.3], [-10.31, 9.9, 42.3], [-11.56, 8.42, 42.3], [-11.91, 11.1, 42.31], [-8.77, 8.66, 42.3], [-5.78, 8.85, 42.3], [-6.02, 5.42, 40.69], [-7.27, 8.75, 40.68], [-12.2, 7.61, 40.69], [-9.67, 10.7, 40.69], [-13.8, 8.82, 40.69], [-6.87, 10.94, 40.68], [-7.67, 6.56, 40.68], [-4.13, 7.71, 39.08], [-9.17, 6.46, 39.07], [-10.31, 9.9, 39.07], [-11.56, 8.42, 39.07], [-11.91, 11.1, 39.08], [-8.77, 8.66, 39.07], [-5.78, 8.85, 39.07], [-6.02, 5.43, 37.48], [-7.25, 8.76, 37.45], [-12.2, 7.61, 37.45], [-9.72, 10.73, 37.45], [-13.8, 8.85, 37.43], [-6.88, 10.95, 37.45], [-7.67, 6.58, 37.45], [-4.09, 7.71, 35.83], [-9.15, 6.52, 35.77], [-10.36, 9.9, 35.85], [-11.65, 8.47, 35.83], [-11.96, 11.17, 35.82], [-8.79, 8.71, 35.83], [-5.71, 8.89, 35.82], [-6.0, 5.61, 34.45], [-7.22, 8.8, 34.26], [-12.26, 7.51, 34.26], [-9.82, 10.73, 34.27], [-13.76, 8.87, 34.13], [-6.99, 10.94, 34.38], [-7.52, 6.74, 34.38], [-11.71, 12.74, 50.07], [-1.9, 2.2, 50.19], [-2.86, 5.15, 50.16], [-3.79, 3.53, 50.31], [-4.22, 6.4, 50.36], [-1.25, 4.19, 50.45], [1.9, 4.67, 50.34], [-13.55, 10.02, 48.83], [0.31, 4.22, 48.86], [-4.69, 3.04, 48.76], [-2.13, 6.16, 48.69], [-6.22, 4.34, 48.87], [0.61, 6.32, 48.52], [-0.09, 2.07, 48.84], [-11.67, 12.28, 47.12], [-1.54, 1.85, 47.11], [-2.74, 5.32, 47.11], [-4.07, 3.91, 47.14], [-4.35, 6.59, 47.17], [-1.21, 4.05, 47.16], [1.81, 4.25, 47.14], [-13.59, 9.99, 45.54], [0.3, 4.18, 45.53], [-4.63, 3.04, 45.53], [-2.1, 6.13, 45.53], [-6.23, 4.25, 45.54], [0.7, 6.37, 45.53], [-0.1, 1.99, 45.53], [-11.7, 12.28, 43.92], [-1.6, 1.89, 43.91], [-2.74, 5.33, 43.92], [-3.99, 3.85, 43.92], [-4.34, 6.53, 43.92], [-1.19, 4.09, 43.91], [1.79, 4.28, 43.91], [-13.59, 9.99, 42.31], [0.3, 4.18, 42.3], [-4.63, 3.04, 42.3], [-2.1, 6.13, 42.3], [-6.23, 4.25, 42.31], [0.7, 6.37, 42.3], [-0.1, 1.99, 42.3], [-11.7, 12.28, 40.69], [-1.6, 1.89, 40.68], [-2.74, 5.33, 40.69], [-3.99, 3.85, 40.69], [-4.34, 6.53, 40.69], [-1.19, 4.09, 40.68], [1.79, 4.28, 40.68], [-13.59, 9.99, 39.08], [0.3, 4.18, 39.07], [-4.63, 3.04, 39.07], [-2.1, 6.13, 39.07], [-6.23, 4.25, 39.08], [0.7, 6.37, 39.07], [-0.1, 1.99, 39.07], [-11.68, 12.28, 37.49], [-1.56, 1.86, 37.5], [-2.75, 5.33, 37.46], [-4.0, 3.87, 37.49], [-4.33, 6.55, 37.47], [-1.21, 4.05, 37.47], [1.82, 4.23, 37.51], [-13.62, 10.03, 35.81], [0.32, 4.16, 35.92], [-4.6, 3.01, 35.88], [-2.05, 6.13, 35.88], [-6.17, 4.23, 35.81], [0.7, 6.26, 36.02], [-0.17, 2.01, 35.77], [-11.78, 12.35, 34.26], [-1.84, 2.17, 34.33], [-2.77, 5.28, 34.27], [-3.54, 3.61, 34.46], [-4.28, 6.41, 34.37], [-0.97, 4.34, 34.16], [1.7, 4.34, 34.23]], "largest_force_eV_per_A": 0.03}, "notes_on_the_results": {"warnings": ["The joined cell has rearranged, moving an atom of Ge in GeSe by 1.4 Å, and another search could end elsewhere.", "The crystals have begun to react or mix, and the values include that. These atoms have lost at least half of their shortest bonds to their own crystal, and are bonded to the other: 1 Ge of GeSe (from Se to O).", "The calculated cell of GeSe differs in shape from its measured one by over 5%, so the fit and the strains may not be the real crystal's."]}, "run_times": ["structure search with the learned potential PET-MAD and D3 (274 atoms): 928 s on 16 vCPUs (AMD EPYC).", "r²SCAN+rVV10 potentials and edges of a bulk crystal in our DFT code, 2 runs (7 to 8 atoms): 7 s each on 16 vCPUs (AMD EPYC).", "HSE06 band edges of a bulk crystal in our DFT code, 2 runs (7 to 8 atoms): 10 s each on 16 vCPUs (AMD EPYC).", "r²SCAN+rVV10 relaxation of a slab in our DFT code (274 atoms): 1,190 s on 60 vCPUs (AMD EPYC).", "r²SCAN+rVV10 single point of a slab in our DFT code (274 atoms): 422 s on 60 vCPUs (AMD EPYC).", "r²SCAN+rVV10 relaxation of a slab in our DFT code, 2 runs (120 to 154 atoms): 234 to 303 s each on 16 vCPUs (AMD EPYC, Intel Xeon).", "r²SCAN+rVV10 single point of a slab in our DFT code, 2 runs (120 to 154 atoms): 111 to 189 s each on 16 vCPUs (AMD EPYC)."]}